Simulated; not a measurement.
{"series": "Sb on C's site in 4H-SiC, at each charge, as a scatterer of heat", "what_changes": "the charge", "about": "These values are gathered from the members' own records, and the series may have further members that aren't given here. A pair of members is compared in the methods that have both. The methods disagree on it if two put it in opposite orders, each by more than any stated margin, and it's otherwise too close to tell if one is within that margin. Signs are counted likewise. A percentage is null where the mean size is within the margin. Agreement between methods doesn't show that they're right.", "quantities": [{"quantity": "the thermal resistivity that 1e20 defects per cm³ add at 300 K, in m K/kW", "methods_and_checks": ["Each value is from VASP's force constants in that method, our T-matrix for one defect, and phono3py's Boltzmann equation, with our own sum over the three lowest branches. HSE06 and PBEsol take part of their force constants from r²SCAN, so the three aren't independent. Scattering by free carriers is left out, and for dopants that give them the measured added resistivity is typically four times r²SCAN's. For other impurities r²SCAN's is typically off by a factor of 1.6, either way. Both missed our pass mark of 1.5. Defects nearly always lower the conductivity, so the tally of signs says little here."], "members": [{"member": "a charge of +1", "note": "It's at 2b (0.3333, 0.6667, 0.4381).", "r²SCAN": 4.96, "HSE06": 4.91, "PBEsol": 5.26}, {"member": "a charge of 0", "note": "It's at 2b (0.3333, 0.6667, 0.4381).", "r²SCAN": 5.0, "HSE06": 4.98, "PBEsol": 5.73}], "agreement": {"all methods": {"on_each_member's_sign": {"agree": 2, "disagree": 0}, "on_each_pair's_order": {"agree": 1, "disagree": 0}}, "HSE06 against r²SCAN": {"on_each_member's_sign": {"agree": 2, "disagree": 0}, "on_each_pair's_order": {"agree": 1, "disagree": 0}, "mean_difference": -0.035, "mean_absolute_difference_as_percent_of_the_mean_size": 0.7, "mean_absolute_difference_in_changes_between_members_as_percent_of_their_mean_size": 75.0}, "PBEsol against r²SCAN": {"on_each_member's_sign": {"agree": 2, "disagree": 0}, "on_each_pair's_order": {"agree": 1, "disagree": 0}, "mean_difference": 0.515, "mean_absolute_difference_as_percent_of_the_mean_size": 10.3, "mean_absolute_difference_in_changes_between_members_as_percent_of_their_mean_size": 1075.0}}}, {"quantity": "the fall in the conductivity, as a mean over directions, at 300 K with 1e20 defects per cm³, in per cent", "methods_and_checks": ["Each value is from VASP's force constants in that method, our T-matrix for one defect, and phono3py's Boltzmann equation, with our own sum over the three lowest branches. HSE06 and PBEsol take part of their force constants from r²SCAN, so the three aren't independent. Scattering by free carriers is left out, and for dopants that give them the measured added resistivity is typically four times r²SCAN's. For other impurities r²SCAN's is typically off by a factor of 1.6, either way. Both missed our pass mark of 1.5. Defects nearly always lower the conductivity, so the tally of signs says little here."], "members": [{"member": "a charge of +1", "note": "It's at 2b (0.3333, 0.6667, 0.4381).", "r²SCAN": 67.1, "HSE06": 69.0, "PBEsol": 68.6}, {"member": "a charge of 0", "note": "It's at 2b (0.3333, 0.6667, 0.4381).", "r²SCAN": 67.3, "HSE06": 69.3, "PBEsol": 70.4}], "agreement": {"margin": 1.0, "all methods": {"on_each_member's_sign": {"agree": 2, "disagree": 0}, "on_each_pair's_order": {"agree": 0, "disagree": 0, "too_close_to_tell": 1}}, "HSE06 against r²SCAN": {"on_each_member's_sign": {"agree": 2, "disagree": 0}, "on_each_pair's_order": {"agree": 0, "disagree": 0, "too_close_to_tell": 1}, "mean_difference": 1.95, "mean_absolute_difference_as_percent_of_the_mean_size": 2.9, "mean_absolute_difference_in_changes_between_members_as_percent_of_their_mean_size": null}, "PBEsol against r²SCAN": {"on_each_member's_sign": {"agree": 2, "disagree": 0}, "on_each_pair's_order": {"agree": 0, "disagree": 0, "too_close_to_tell": 1}, "mean_difference": 2.3, "mean_absolute_difference_as_percent_of_the_mean_size": 3.4, "mean_absolute_difference_in_changes_between_members_as_percent_of_their_mean_size": null}}}, {"quantity": "the guest's mean stiffness against being moved alone, as a change in per cent from that of the atom that it replaces", "methods_and_checks": ["Each value is from VASP's force constants in that method, our T-matrix for one defect, and phono3py's Boltzmann equation, with our own sum over the three lowest branches. HSE06 and PBEsol take part of their force constants from r²SCAN, so the three aren't independent. Scattering by free carriers is left out, and for dopants that give them the measured added resistivity is typically four times r²SCAN's. For other impurities r²SCAN's is typically off by a factor of 1.6, either way. Both missed our pass mark of 1.5."], "members": [{"member": "a charge of +1", "note": "It's at 2b (0.3333, 0.6667, 0.4381).", "r²SCAN": 14.0, "HSE06": 12.0, "PBEsol": 9.0}, {"member": "a charge of 0", "note": "It's at 2b (0.3333, 0.6667, 0.4381).", "r²SCAN": 8.0, "HSE06": 6.0, "PBEsol": 5.0}], "agreement": {"margin": 2.0, "all methods": {"on_each_member's_sign": {"agree": 2, "disagree": 0}, "on_each_pair's_order": {"agree": 1, "disagree": 0}}, "HSE06 against r²SCAN": {"on_each_member's_sign": {"agree": 2, "disagree": 0}, "on_each_pair's_order": {"agree": 1, "disagree": 0}, "mean_difference": -2.0, "mean_absolute_difference_as_percent_of_the_mean_size": 18.2, "mean_absolute_difference_in_changes_between_members_as_percent_of_their_mean_size": 0.0}, "PBEsol against r²SCAN": {"on_each_member's_sign": {"agree": 2, "disagree": 0}, "on_each_pair's_order": {"agree": 1, "disagree": 0}, "mean_difference": -4.0, "mean_absolute_difference_as_percent_of_the_mean_size": 36.4, "mean_absolute_difference_in_changes_between_members_as_percent_of_their_mean_size": 33.3}}}]}